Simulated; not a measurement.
{"formula": "Mn3(AsO4)2", "space_group": "P2_1/c", "property": "a calculation that gave no result", "of": {"calculation": "magnetocrystalline anisotropy", "settings": {"functional": "r2SCAN", "self-consistent": false}}, "method": {"name": "magnetocrystalline anisotropy, for the crystal as relaxed in r²SCAN+U (U = 1.7 eV on Mn)", "program": "dft"}, "notes": ["The remaining notes are on the crystal's structure and ground state.", "A real form can lie above another if it is made at high pressure or temperature. DFT can also misrank two forms, as r²SCAN puts rutile above anatase, and hcp Co above bcc.", "In our tests on oxides of divalent Mn or Ni, the gap in r²SCAN with a U was mostly too narrow, by up to 1.8 eV.", "r²SCAN+U can choose the wrong magnetic order, or give one to a crystal that really has none."], "caution": "The crystal's structure or ground state is in some doubt; see the notes after the results.", "structure": {"cell": {"a": 9.11, "b": 11.818, "c": 6.437, "beta": 98.64}, "sites": [["Mn", "4e", 0.06, 0.1131, 0.1414], ["Mn", "4e", 0.2687, 0.0798, 0.6696], ["Mn", "4e", 0.3666, 0.6977, 0.6268], ["As", "4e", 0.0874, 0.6365, 0.8917], ["As", "4e", 0.3934, 0.0826, 0.1897], ["O", "4e", 0.0715, 0.2103, 0.606], ["O", "4e", 0.0753, 0.5655, 0.6608], ["O", "4e", 0.1204, 0.5606, 0.1161], ["O", "4e", 0.2312, 0.7258, 0.8792], ["O", "4e", 0.2604, 0.0827, 0.9768], ["O", "4e", 0.2866, 0.1183, 0.372], ["O", "4e", 0.4764, 0.5456, 0.7358], ["O", "4e", 0.4791, 0.6828, 0.3353]], "relaxed_in": "r²SCAN+U (U = 1.7 eV on Mn)", "starting_structure": "a measured one from the Crystallography Open Database"}, "ground_state": {"method": "r²SCAN+U", "program": "dft", "energy_above_hull_meV_per_atom": 10, "magnetic_order": "ferrimagnetic", "kind_of_order_is_decided_in_this_method": false}, "notes_on_the_results": {"notes": ["The anisotropy is not settled, since the spins' response to spin–orbit coupling comes out unstable. An unstable response may be the method's fault, or the calculated collinear order may be no minimum.", "The remaining notes are on the crystal's structure and ground state.", "The crystal lies 10 meV per atom above another structure of this formula, a measured one (COD 1560681) in space group P2_1/c too but with its atoms arranged differently.", "The magnetic order is undecided, since the lowest states are too close to rank with confidence.", "The gap depends on the order: in r²SCAN+U and on the same k-points, another state, with a net moment of 5.0 μB per formula unit, has a gap that is 0.12 eV narrower."]}, "run_times": {"this_calculation": ["r²SCAN single point with force-theorem magnetic anisotropy, stopped by an error, 3 runs (52 atoms, 20 k-points, spin-polarised): 7.3 to 12 min each on 16 vCPUs (AMD EPYC), summing to 28 min."]}}